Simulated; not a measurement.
{"formula": "HgCd2SeS2", "space_group": "Cmc2_1", "property": "point defect", "of": {"defect": "Li on Hg's site"}, "method": {"name": "r²SCAN+rVV10 supercell at one k-point, searched from several starting structures in PBEsol, corrected for its size, and set against HSE06's band edges", "program": "VASP 6.6.1, with our DFT code for the band edges and the permittivity, and pydefect 0.10.1 for the correction", "known_error": "Twenty-four acceptors' levels were 0.26 eV from measured ones on average, and mostly too deep, and localised holes were up to 0.8 eV too deep; formation energies were 0.5 eV off for Schottky and Frenkel pairs, nearly all in halides, and a like calculation of neutral oxygen vacancies was 0.8 eV off."}, "notes": ["Charges from +1 to −1 were calculated, in a supercell of 48 atoms whose images lie 10.0 Å apart. There, at one mean-value k-point, away from Γ, VASP relaxed ten defect structures with PBEsol, and then, with r²SCAN+rVV10, the best at each charge that the defect held. A relaxation stops, often at its first step in the second functional, once it is predicted to gain under 4 meV more in the first or 8 meV in the second, and that gain is counted. One that runs out of steps may have up to 50 meV left. The size correction (after Kumagai and Oba) uses a static permittivity of 11.2 to 13.3 by axis.", "Only the nearest neighbours are listed, so longer bonds may be left out.", "The remaining notes are on the crystal's structure and ground state.", "Without spin–orbit coupling, a narrow gap in r²SCAN+rVV10 of a compound of Sb, Te, Hg or Tl can be too wide as well as too narrow."], "caution": "Some of these results are doubtful; see the notes after them.", "structure": {"cell": {"a": 12.623, "b": 7.278, "c": 6.87}, "sites": [["Hg", "4a", 0, 0.1774, 0], ["Cd", "8b", 0.1722, 0.3383, 0.4831], ["Se", "4a", 0, 0.1718, 0.6115], ["S", "8b", 0.1696, 0.3363, 0.114]], "relaxed_in": "r²SCAN+rVV10", "starting_structure": "a calculated one from the Alexandria database"}, "values": {"host_band_gap_eV": 1.39, "stable_charges": [0, -1], "further_charges_may_be_stable": true, "transition_levels": [{"charges": "0/-1", "above_valence_band_eV": 0.1, "below_conduction_band_eV": 1.29}], "formation_energy_with_fermi_level_at_valence_band_top_eV": {"+1": 1.4, "0": 0.91, "-1": 1.02}, "formation_energy_with_fermi_level_in_mid_gap_eV": 0.32, "growth_for_these_energies": {"favours_the_defect": "most", "chemical_potentials_from_elements_at_0_K_eV": {"Li": -2.21, "Hg": -0.51}, "in_equilibrium_with": ["the phases into which the crystal would decompose, in its place", "elemental Se", "solid CdS from the Materials Project", "solid HgSe from the Materials Project", "solid CdSe from the Materials Project", "solid Li₂S from the Materials Project"]}, "unpaired_electrons": {"0": 1, "-1": 0}}, "ground_state": {"method": "r²SCAN+rVV10", "program": "our DFT code", "energy_above_hull_meV_per_atom": 29, "magnetic_order": "none"}, "notes_on_the_results": {"notes": ["Aligned by the mean electrostatic potential, HSE06's valence-band top lies 0.32 eV below r²SCAN+rVV10's, and its conduction-band bottom 0.27 eV above r²SCAN+rVV10's, whose gap is 0.80 eV with the supercell's settings. These values leave out spin–orbit coupling, which narrows the ground state's gap by 0.03 eV. Unless it is said below, a deep level stays put while those edges move, so its depth changes by that edge's shift.", "At the level (0/−1) the hole is localised on a single Se (one with 2 Cd, 1 Hg and 1 Li neighbours), though it is at the point of spreading. Its energy is taken from the orbital that it empties, in the distorted cell with that orbital filled, since r²SCAN would spread it out, and moves with the valence-band top from r²SCAN to HSE06. It isn't known whether the defect can turn positive, since no starting structure put a second hole into the first one's distortion.", "At a charge of −1, it has 2 S at 2.42 Å and 2 Se at 2.56 Å, where Hg had 2 S at 2.56 Å and 2 Se at 2.66 Å. At a charge of 0 the defect has the localised hole. 52% of its orbital is on one Se, with 10% on another Se nearby. The first Se's bond to Li, of 2.56 Å, lengthens by 0.04 Å, its 2 bonds to Cd, of 2.61 Å, lengthen by 0.02 Å, and its bond to Hg, of 2.63 Å, lengthens by 0.51 Å.", "At a charge of +1 it or the atoms near it can rearrange, but the best such structure that was found misses being stable by 0.49 eV where it comes nearest: it has 2 S at 2.37 Å and 2 Se at 2.41 Å, where Hg had 2 S at 2.56 Å and 2 Se at 2.66 Å, and lies 0.4 Å off the site, and 2 S atoms have moved 1.1 Å off their sites, and two S have formed a bond of 2.12 Å.", "These energies put the crystal 29 meV per atom above its competing phases of other formulas, which is within the functional's error, so it is taken as level with them, which narrows the chemical potentials' range or fixes them.", "These further numbers aren't settled. The distortion that traps the hole costs 0.56 eV, so that its light would peak at 0.73 eV.", "With the Fermi level less than 0.38 eV below the conduction-band bottom its energy is below zero, so it would form until it had pushed the Fermi level back."]}, "run_times": {"this_property": ["Our DFT code, r²SCAN single point, 2 runs (12 atoms): 14 s (36 k-points) and 27 s (120 k-points) on 4 vCPUs (AMD EPYC).", "Our DFT code, r²SCAN single point with band energies (12 atoms, 72 k-points, bands at 84 k-points): 18 s on 16 vCPUs (AMD EPYC).", "Our DFT code, r²SCAN single point with band energies (12 atoms, 72 k-points, bands at 4 k-points): 24 s on 4 vCPUs (AMD EPYC).", "Our DFT code, HSE06 single point (12 atoms, 60 k-points): 1.8 min on 16 vCPUs (AMD EPYC).", "Our DFT code, r²SCAN single point with band energies (12 atoms, 64 k-points, bands at 4 k-points): 17 s on 4 vCPUs (AMD EPYC).", "Our DFT code, r²SCAN DFPT Γ-point phonons, permittivity and Born charges with their ground state (12 atoms, 72 k-points, further k-points of its own for the field's response): 1.8 min on 16 vCPUs (AMD EPYC).", "pydefect, finite-size charge corrections, 12 runs: 2 to 3 s each on 4 vCPUs (Intel Xeon), summing to 26 s.", "Its runs, timed or not, include those on the perfect crystal, and any on an element, but not those behind its hull of competing phases."]}}